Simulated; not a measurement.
{"material": "amorphous Al₀.₉Ge₀.₁O₁.₅₅ on SiGe₃", "family": "amorphous insulators on silicon, germanium and other cubic channels", "design": {"channel": "SiGe3", "host": "Al", "guest": "Ge", "share": 0.1, "nitrogen": 0}, "what": "one periodic stack of amorphous Al₀.₉Ge₀.₁O₁.₅₅ and SiGe₃(001), with two interfaces", "formula": "Al52Ge70O106Si24", "method": "A stack is periodic, with two abrupt interfaces on SiGe₃(001), and has no native oxide, interlayer, hydrogen or fixed charge. The insulator has just enough extra anions to take the electrons of the faces' cut bonds. The channel is an unstrained, ordered cell of eight atoms, and not a random alloy. The insulator was melted and quenched between the faces by the learned potential PET-MAD, with every mass set to 25 u, under restraints that keep the channel whole, its back bonds free of anions, the anions apart and the film unpolarised. Then r²SCAN relaxed it for up to about eight steps at one k-point, with the channel's inner planes held, and lined up the two sides by the potentials at their atoms. The insulator's edges are medians over 6 cells of the glass alone, which PET-MAD quenched and r²SCAN relaxed. They are from PBE0 with 1/ε∞ of exact exchange, in one snapshot of PET-MAD's zero-point and 300 K vibrations. The channel's edges are HSE06's at r²SCAN's lattice, with the valence edge raised as spin–orbit coupling raises r²SCAN's. The code is our DFT code, but for the channel's lattice and spin–orbit shift and the glass's ε∞, which are VASP's.", "check_against_measurements": {"summary": "This method failed its check, against internal photoemission from one group on 12 channels and photoemission from seven groups on silicon. Between channels, a change in the insulator's conduction edge over the channel's valence edge was 0.68 eV off (root mean square), where 0.5 was allowed and predicting no change gives 0.70. A change of insulator was 0.69 eV off for electrons, against 0.64, and 0.87 for holes, against 0.92. Without silica, both were about twice as far off as predicting no change. Against internal photoemission, the conduction edges of insulators other than silica lay 0.5 eV too low on silicon, on average, and 0.5 eV too high on germanium. Barriers for holes were 0.7 eV too high on average, and Al₂O₃'s and HfO₂'s on silicon 0.9 to 2.3 eV too high. Nine of the alloy channels weren't compared, SiGe among them. The channel's gap, which the barrier for electrons subtracts, is unchecked, as are the density, the permittivity and the bonds.", "properties": {}}, "caveats": ["The potential feels no long-range field, and it sets where the ions near the interface end up, and so the interface's dipole. Melting eight pairs again in r²SCAN moved their mean barriers by up to 0.7 eV, and the standard errors leave that out.", "A stack has a gap if r²SCAN gives it over 0.3 eV at its one k-point. The others are averaged in, and the mean is unsound if they are the majority.", "By our own rule, a cell is partly crystallised if its cations' strongest Bragg peak is over half a perfect crystal's. Glassy ones have 0.15 to 0.4 of it, and some lie between.", "The hybrid's gaps of these glasses can miss those of real films by about 2 eV either way. Silica's is 9.9 eV against a measured 8.9 (Afanas'ev and Stesmans, 2000)."], "this_stack": {"electron_barrier_ev": 2.888, "hole_barrier_ev": 3.304, "r2scan_gap_at_one_k_point_ev": 0.636}, "mean_of_all_stacks": {"electron_barrier_ev": 2.319, "hole_barrier_ev": 3.873, "percent_with_a_gap": 70.0}, "partly_crystallised": false, "strongest_bragg_peak_of_the_cations": 0.187, "mean_atom_of_the_channel_faces": {"bonds_to_insulator_anions": 2.0, "bonds_to_insulator_cations": 0.062, "bonds_along_the_face": 0.0, "share_with_under_four_bonds": 0.0}, "largest_force_left_ev_angstrom": 0.113, "quench_ps": 14.1, "structure_from_learned_potential": {"lattice_angstrom": [[11.229, 0.0, 0.0], [0.0, 11.229, 0.0], [0.0, 0.0, 32.837]], "sites_fractional": [["Ge", 0.9663, 0.989, 0.4203], ["Ge", 0.261, 0.251, 0.4263], ["Ge", 0.015, 0.5011, 0.4291], ["Ge", 0.211, 0.728, 0.4272], ["Ge", 0.5135, 0.9987, 0.4169], ["Ge", 0.7106, 0.2132, 0.4234], ["Ge", 0.4735, 0.4861, 0.4477], ["Ge", 0.7684, 0.7698, 0.4243], ["Ge", 0.3718, 0.1191, 0.381], ["Ge", 0.3698, 0.6164, 0.3912], ["Ge", 0.853, 0.1185, 0.3773], ["Ge", 0.8719, 0.6148, 0.3863], ["Si", 0.1256, 0.3702, 0.3846], ["Si", 0.1163, 0.8762, 0.3842], ["Si", 0.6127, 0.378, 0.3904], ["Si", 0.6338, 0.8698, 0.3783], ["Si", 0.2435, 0.9945, 0.3422], ["Si", 0.2486, 0.4957, 0.3439], ["Si", 0.743, 0.9925, 0.3365], ["Si", 0.7422, 0.4926, 0.3454], ["Ge", 0.9969, 0.2481, 0.3429], ["Ge", 0.9969, 0.745, 0.3427], ["Ge", 0.4991, 0.2556, 0.3431], ["Ge", 0.4955, 0.7427, 0.3442], ["Ge", 0.1264, 0.1236, 0.2992], ["Ge", 0.3736, 0.3764, 0.2992], ["Ge", 0.1264, 0.6236, 0.2992], ["Ge", 0.3736, 0.8764, 0.2992], ["Ge", 0.6264, 0.1236, 0.2992], ["Ge", 0.8736, 0.3764, 0.2992], ["Ge", 0.6264, 0.6236, 0.2992], ["Ge", 0.8736, 0.8764, 0.2992], ["Ge", 0.0014, 0.9986, 0.2555], ["Ge", 0.2486, 0.2514, 0.2555], ["Ge", 0.0014, 0.4986, 0.2555], ["Ge", 0.2486, 0.7514, 0.2555], ["Ge", 0.5014, 0.9986, 0.2555], ["Ge", 0.7486, 0.2514, 0.2555], ["Ge", 0.5014, 0.4986, 0.2555], ["Ge", 0.7486, 0.7514, 0.2555], ["Ge", 0.3736, 0.1236, 0.2128], ["Ge", 0.3736, 0.6236, 0.2128], ["Ge", 0.8736, 0.1236, 0.2128], ["Ge", 0.8736, 0.6236, 0.2128], ["Si", 0.1264, 0.3764, 0.2128], ["Si", 0.1264, 0.8764, 0.2128], ["Si", 0.6264, 0.3764, 0.2128], ["Si", 0.6264, 0.8764, 0.2128], ["Si", 0.2486, 0.9986, 0.171], ["Si", 0.2486, 0.4986, 0.171], ["Si", 0.7486, 0.9986, 0.171], ["Si", 0.7486, 0.4986, 0.171], ["Ge", 0.0014, 0.2514, 0.171], ["Ge", 0.0014, 0.7514, 0.171], ["Ge", 0.5014, 0.2514, 0.171], ["Ge", 0.5014, 0.7514, 0.171], ["Ge", 0.1264, 0.1236, 0.1282], ["Ge", 0.3736, 0.3764, 0.1282], ["Ge", 0.1264, 0.6236, 0.1282], ["Ge", 0.3736, 0.8764, 0.1282], ["Ge", 0.6264, 0.1236, 0.1282], ["Ge", 0.8736, 0.3764, 0.1282], ["Ge", 0.6264, 0.6236, 0.1282], ["Ge", 0.8736, 0.8764, 0.1282], ["Ge", 0.0037, 0.9996, 0.0813], ["Ge", 0.2522, 0.2506, 0.0833], ["Ge", 0.0015, 0.5001, 0.0865], ["Ge", 0.2476, 0.7543, 0.0841], ["Ge", 0.4987, 0.0045, 0.0846], ["Ge", 0.7478, 0.2561, 0.0851], ["Ge", 0.5022, 0.4994, 0.082], ["Ge", 0.7488, 0.7551, 0.0839], ["Ge", 0.3824, 0.132, 0.0385], ["Ge", 0.3697, 0.626, 0.0409], ["Ge", 0.873, 0.1347, 0.0422], ["Ge", 0.8806, 0.6277, 0.0445], ["Si", 0.1313, 0.3849, 0.0448], ["Si", 0.1395, 0.8834, 0.0376], ["Si", 0.6401, 0.385, 0.0394], ["Si", 0.6333, 0.8931, 0.0434], ["Si", 0.2759, 0.0001, 0.9944], ["Si", 0.232, 0.5114, 0.9995], ["Si", 0.7399, 0.0273, 0.0001], ["Si", 0.781, 0.498, 0.9998], ["Ge", 0.9847, 0.2867, 0.003], ["Ge", 0.0312, 0.7247, 0.0024], ["Ge", 0.5417, 0.2365, 0.9962], ["Ge", 0.4861, 0.7824, 0.0066], ["O", 0.0019, 0.2585, 0.5257], ["Al", 0.6456, 0.4438, 0.66], ["O", 0.4698, 0.5858, 0.595], ["O", 0.9827, 0.921, 0.7189], ["Al", 0.7478, 0.1338, 0.7113], ["Al", 0.3755, 0.9307, 0.846], ["O", 0.8685, 0.0808, 0.9058], ["O", 0.4895, 0.6597, 0.6809], ["Al", 0.9431, 0.2343, 0.9094], ["O", 0.6345, 0.1315, 0.5404], ["O", 0.9855, 0.418, 0.4736], ["O", 0.0955, 0.6552, 0.8825], ["O", 0.6136, 0.6776, 0.8912], ["O", 0.5047, 0.3031, 0.9481], ["Ge", 0.5594, 0.942, 0.6226], ["O", 0.0021, 0.3565, 0.6554], ["O", 0.2422, 0.8943, 0.6088], ["Al", 0.6365, 0.6545, 0.7031], ["O", 0.6475, 0.004, 0.8811], ["O", 0.6065, 0.1049, 0.4433], ["O", 0.9827, 0.7636, 0.9532], ["O", 0.4291, 0.4854, 0.5061], ["Al", 0.9227, 0.4261, 0.8036], ["Al", 0.093, 0.6718, 0.8271], ["Al", 0.6969, 0.8883, 0.7716], ["O", 0.8542, 0.5053, 0.7611], ["Al", 0.2144, 0.7226, 0.601], ["O", 0.6628, 0.2014, 0.8511], ["Al", 0.5288, 0.7373, 0.7986], ["O", 0.857, 0.6917, 0.5866], ["O", 0.1523, 0.5222, 0.7021], ["Al", 0.9772, 0.5998, 0.5806], ["O", 0.2071, 0.6687, 0.7906], ["Ge", 0.3861, 0.3794, 0.9255], ["Ge", 0.0433, 0.4171, 0.5254], ["O", 0.5042, 0.737, 0.9565], ["Al", 0.9873, 0.1264, 0.559], ["O", 0.7959, 0.9576, 0.5788], ["O", 0.8653, 0.1293, 0.6715], ["O", 0.4099, 0.5173, 0.9027], ["O", 0.6676, 0.0525, 0.6332], ["O", 0.4465, 0.906, 0.6592], ["O", 0.8855, 0.1908, 0.595], ["Al", 0.8679, 0.659, 0.7464], ["O", 0.4264, 0.8898, 0.441], ["Al", 0.27, 0.8108, 0.7736], ["O", 0.7986, 0.2566, 0.4638], ["O", 0.3761, 0.2187, 0.5361], ["O", 0.6331, 0.3515, 0.778], ["O", 0.7388, 0.9733, 0.7217], ["O", 0.0214, 0.9032, 0.8967], ["O", 0.0175, 0.1039, 0.4523], ["O", 0.7708, 0.8183, 0.9076], ["Al", 0.8653, 0.0438, 0.6248], ["O", 0.2427, 0.7923, 0.9332], ["O", 0.6469, 0.1211, 0.9768], ["Al", 0.9917, 0.5359, 0.8813], ["O", 0.4014, 0.8389, 0.8007], ["O", 0.2904, 0.7374, 0.7258], ["O", 0.0193, 0.3078, 0.7994], ["Ge", 0.7357, 0.0179, 0.5336], ["Al", 0.8432, 0.8732, 0.7003], ["O", 0.6802, 0.5822, 0.6395], ["O", 0.4898, 0.416, 0.6567], ["O", 0.841, 0.8082, 0.7699], ["O", 0.6423, 0.0255, 0.7875], ["O", 0.8777, 0.076, 0.5187], ["O", 0.8764, 0.8747, 0.444], ["Al", 0.4391, 0.6148, 0.5415], ["Al", 0.3905, 0.8185, 0.932], ["O", 0.2373, 0.2042, 0.8178], ["O", 0.1128, 0.6158, 0.4473], ["Al", 0.1264, 0.9405, 0.5773], ["O", 0.4661, 0.332, 0.8429], ["O", 0.4588, 0.861, 0.8859], ["O", 0.2277, 0.0718, 0.9553], ["O", 0.4654, 0.743, 0.5074], ["Al", 0.6261, 0.7499, 0.5063], ["Al", 0.3723, 0.7718, 0.6809], ["O", 0.8276, 0.9512, 0.9726], ["O", 0.4361, 0.0772, 0.8419], ["O", 0.2342, 0.7723, 0.4805], ["Al", 0.7469, 0.6659, 0.9205], ["O", 0.8361, 0.2715, 0.7284], ["Al", 0.1008, 0.778, 0.917], ["Al", 0.1663, 0.6345, 0.736], ["Al", 0.3259, 0.349, 0.5065], ["Ge", 0.5306, 0.5571, 0.8706], ["O", 0.8816, 0.4005, 0.9855], ["O", 0.0432, 0.5867, 0.5302], ["O", 0.8026, 0.3868, 0.8333], ["O", 0.9489, 0.4383, 0.5755], ["O", 0.7385, 0.3407, 0.6324], ["O", 0.2848, 0.6597, 0.5542], ["O", 0.0217, 0.6945, 0.7456], ["Al", 0.617, 0.6457, 0.5977], ["O", 0.3408, 0.9828, 0.5138], ["O", 0.7898, 0.715, 0.7023], ["O", 0.6724, 0.4964, 0.71], ["Al", 0.311, 0.0031, 0.6447], ["Al", 0.161, 0.6914, 0.5219], ["Ge", 0.0868, 0.1932, 0.8245], ["O", 0.1047, 0.7911, 0.5604], ["O", 0.2834, 0.421, 0.9647], ["Al", 0.1227, 0.0034, 0.7175], ["Al", 0.6235, 0.3418, 0.8298], ["O", 0.2301, 0.213, 0.4775], ["O", 0.465, 0.0049, 0.5869], ["O", 0.2265, 0.926, 0.8529], ["Al", 0.5947, 0.0719, 0.8336], ["O", 0.0198, 0.0552, 0.8169], ["O", 0.1299, 0.6041, 0.9846], ["Al", 0.9667, 0.2355, 0.6955], ["O", 0.5161, 0.2431, 0.6067], ["Al", 0.8913, 0.3358, 0.6144], ["O", 0.0042, 0.5433, 0.8266], ["Al", 0.8816, 0.926, 0.9226], ["Al", 0.7385, 0.3943, 0.7446], ["Al", 0.4027, 0.5498, 0.6435], ["O", 0.6384, 0.8207, 0.8242], ["O", 0.4925, 0.6042, 0.8225], ["O", 0.0075, 0.0137, 0.6], ["O", 0.1364, 0.0691, 0.5445], ["O", 0.6365, 0.4443, 0.8758], ["Al", 0.8003, 0.8203, 0.6049], ["O", 0.6761, 0.8955, 0.5096], ["Al", 0.3636, 0.2222, 0.8462], ["Al", 0.0039, 0.8482, 0.7673], ["O", 0.9695, 0.3882, 0.8935], ["Al", 0.1331, 0.4736, 0.6527], ["O", 0.1572, 0.9148, 0.7641], ["O", 0.3889, 0.9118, 0.981], ["O", 0.198, 0.4076, 0.5285], ["Al", 0.2643, 0.111, 0.5172], ["O", 0.0776, 0.1813, 0.8818], ["O", 0.0428, 0.2357, 0.9541], ["O", 0.097, 0.6002, 0.6166], ["Al", 0.3871, 0.2981, 0.6376], ["O", 0.3024, 0.6816, 0.6433], ["O", 0.3217, 0.1577, 0.6414], ["O", 0.8534, 0.893, 0.6478], ["O", 0.6371, 0.8058, 0.611], ["O", 0.6224, 0.6413, 0.5447], ["Al", 0.3726, 0.8561, 0.4892], ["O", 0.629, 0.216, 0.6912], ["O", 0.2385, 0.9506, 0.6875], ["O", 0.7264, 0.5831, 0.9654], ["Al", 0.6293, 0.843, 0.8782], ["Al", 0.4959, 0.1462, 0.5641], ["O", 0.0269, 0.8111, 0.8203], ["O", 0.2813, 0.4262, 0.6361], ["Al", 0.7253, 0.1399, 0.8956], ["O", 0.3003, 0.2632, 0.9012], ["O", 0.6025, 0.7491, 0.7503], ["Al", 0.1747, 0.1867, 0.9248], ["O", 0.0834, 0.1524, 0.7133], ["Al", 0.64, 0.2093, 0.6388], ["O", 0.7866, 0.2794, 0.9141], ["O", 0.8443, 0.5706, 0.8949], ["Al", 0.9249, 0.1918, 0.4837], ["Al", 0.0752, 0.9404, 0.8473], ["O", 0.3644, 0.3605, 0.4499], ["Al", 0.795, 0.4157, 0.8856], ["O", 0.688, 0.6939, 0.4615]]}, "structure_after_r2scan": {"lattice_angstrom": [[11.229, 0.0, 0.0], [0.0, 11.229, 0.0], [0.0, 0.0, 32.837]], "sites_fractional": [["Ge", 0.9665, 0.99, 0.42], ["Ge", 0.2559, 0.2501, 0.4248], ["Ge", 0.0196, 0.5063, 0.4299], ["Ge", 0.2102, 0.7338, 0.4274], ["Ge", 0.515, 0.001, 0.4171], ["Ge", 0.7105, 0.2138, 0.4243], ["Ge", 0.4654, 0.4834, 0.4431], ["Ge", 0.7701, 0.7738, 0.4245], ["Ge", 0.3708, 0.1185, 0.3816], ["Ge", 0.3681, 0.6233, 0.3915], ["Ge", 0.8522, 0.1198, 0.3776], ["Ge", 0.8741, 0.6185, 0.3876], ["Si", 0.1248, 0.3739, 0.3845], ["Si", 0.1159, 0.8785, 0.384], ["Si", 0.6152, 0.3795, 0.3917], ["Si", 0.6362, 0.8741, 0.3789], ["Si", 0.2446, 0.9949, 0.3416], ["Si", 0.2503, 0.4973, 0.3435], ["Si", 0.7443, 0.9941, 0.3361], ["Si", 0.7445, 0.4959, 0.3455], ["Ge", 0.9966, 0.2491, 0.3426], ["Ge", 0.9977, 0.746, 0.3424], ["Ge", 0.4984, 0.2567, 0.3435], ["Ge", 0.4983, 0.746, 0.3441], ["Ge", 0.1264, 0.1236, 0.2992], ["Ge", 0.3736, 0.3764, 0.2992], ["Ge", 0.1264, 0.6236, 0.2992], ["Ge", 0.3736, 0.8764, 0.2992], ["Ge", 0.6264, 0.1236, 0.2992], ["Ge", 0.8736, 0.3764, 0.2992], ["Ge", 0.6264, 0.6236, 0.2992], ["Ge", 0.8736, 0.8764, 0.2992], ["Ge", 0.0014, 0.9986, 0.2555], ["Ge", 0.2486, 0.2514, 0.2555], ["Ge", 0.0014, 0.4986, 0.2555], ["Ge", 0.2486, 0.7514, 0.2555], ["Ge", 0.5014, 0.9986, 0.2555], ["Ge", 0.7486, 0.2514, 0.2555], ["Ge", 0.5014, 0.4986, 0.2555], ["Ge", 0.7486, 0.7514, 0.2555], ["Ge", 0.3736, 0.1236, 0.2128], ["Ge", 0.3736, 0.6236, 0.2128], ["Ge", 0.8736, 0.1236, 0.2128], ["Ge", 0.8736, 0.6236, 0.2128], ["Si", 0.1264, 0.3764, 0.2128], ["Si", 0.1264, 0.8764, 0.2128], ["Si", 0.6264, 0.3764, 0.2128], ["Si", 0.6264, 0.8764, 0.2128], ["Si", 0.2486, 0.9986, 0.171], ["Si", 0.2486, 0.4986, 0.171], ["Si", 0.7486, 0.9986, 0.171], ["Si", 0.7486, 0.4986, 0.171], ["Ge", 0.0014, 0.2514, 0.171], ["Ge", 0.0014, 0.7514, 0.171], ["Ge", 0.5014, 0.2514, 0.171], ["Ge", 0.5014, 0.7514, 0.171], ["Ge", 0.1264, 0.1236, 0.1282], ["Ge", 0.3736, 0.3764, 0.1282], ["Ge", 0.1264, 0.6236, 0.1282], ["Ge", 0.3736, 0.8764, 0.1282], ["Ge", 0.6264, 0.1236, 0.1282], ["Ge", 0.8736, 0.3764, 0.1282], ["Ge", 0.6264, 0.6236, 0.1282], ["Ge", 0.8736, 0.8764, 0.1282], ["Ge", 0.005, 0.9982, 0.0821], ["Ge", 0.2531, 0.2488, 0.0839], ["Ge", 0.002, 0.4992, 0.0866], ["Ge", 0.2494, 0.7516, 0.0841], ["Ge", 0.4995, 0.0021, 0.0849], ["Ge", 0.7505, 0.2532, 0.0853], ["Ge", 0.5026, 0.4979, 0.0826], ["Ge", 0.7497, 0.7525, 0.0845], ["Ge", 0.3807, 0.128, 0.0387], ["Ge", 0.3705, 0.6224, 0.0403], ["Ge", 0.8748, 0.1298, 0.0419], ["Ge", 0.8793, 0.6251, 0.0439], ["Si", 0.1308, 0.3807, 0.0449], ["Si", 0.139, 0.8805, 0.0377], ["Si", 0.6395, 0.3813, 0.0403], ["Si", 0.6333, 0.8881, 0.0436], ["Si", 0.2772, 0.9936, 0.9947], ["Si", 0.2296, 0.5084, 1.0], ["Si", 0.7396, 0.0216, 0.0008], ["Si", 0.7809, 0.4907, 0.0003], ["Ge", 0.986, 0.2816, 0.003], ["Ge", 0.0308, 0.7234, 0.0025], ["Ge", 0.5405, 0.2326, 0.9983], ["Ge", 0.4876, 0.7781, 0.0064], ["O", 0.0053, 0.2568, 0.5248], ["Al", 0.6424, 0.4405, 0.6575], ["O", 0.4662, 0.5839, 0.5925], ["O", 0.9864, 0.9031, 0.7153], ["Al", 0.7505, 0.1253, 0.7084], ["Al", 0.376, 0.9171, 0.8444], ["O", 0.8731, 0.0676, 0.9052], ["O", 0.4828, 0.6598, 0.6788], ["Al", 0.9443, 0.2228, 0.909], ["O", 0.6369, 0.1332, 0.5384], ["O", 0.9867, 0.4161, 0.4725], ["O", 0.0934, 0.6452, 0.8817], ["O", 0.6116, 0.6647, 0.8903], ["O", 0.5029, 0.2996, 0.9505], ["Ge", 0.5594, 0.94, 0.619], ["O", 0.0022, 0.3462, 0.653], ["O", 0.2421, 0.8928, 0.6057], ["Al", 0.6334, 0.6485, 0.6987], ["O", 0.6513, 0.9911, 0.8784], ["O", 0.6042, 0.1085, 0.4444], ["O", 0.9855, 0.7651, 0.9529], ["O", 0.4303, 0.4901, 0.5002], ["Al", 0.9212, 0.4161, 0.8018], ["Al", 0.0903, 0.6604, 0.8258], ["Al", 0.6972, 0.8751, 0.7684], ["O", 0.853, 0.4948, 0.7592], ["Al", 0.211, 0.7168, 0.5977], ["O", 0.6693, 0.1867, 0.8469], ["Al", 0.5303, 0.7245, 0.7964], ["O", 0.8509, 0.6834, 0.585], ["O", 0.1509, 0.5105, 0.6999], ["Al", 0.973, 0.5939, 0.5793], ["O", 0.2047, 0.6555, 0.7896], ["Ge", 0.3848, 0.3723, 0.9265], ["Ge", 0.0433, 0.4159, 0.5246], ["O", 0.5073, 0.7314, 0.9565], ["Al", 0.9875, 0.1234, 0.5573], ["O", 0.796, 0.9525, 0.5754], ["O", 0.8668, 0.1208, 0.6687], ["O", 0.4104, 0.5057, 0.9013], ["O", 0.6695, 0.0493, 0.6297], ["O", 0.4485, 0.9039, 0.6555], ["O", 0.8823, 0.1859, 0.5925], ["Al", 0.8654, 0.648, 0.7435], ["O", 0.431, 0.8861, 0.4394], ["Al", 0.2694, 0.7962, 0.7725], ["O", 0.7991, 0.2575, 0.4645], ["O", 0.3761, 0.2233, 0.5346], ["O", 0.6382, 0.3407, 0.7755], ["O", 0.7436, 0.9652, 0.7195], ["O", 0.0222, 0.8917, 0.8945], ["O", 0.0201, 0.1066, 0.451], ["O", 0.7702, 0.8059, 0.9076], ["Al", 0.8625, 0.0383, 0.6218], ["O", 0.2451, 0.7818, 0.933], ["O", 0.643, 0.1161, 0.9805], ["Al", 0.9897, 0.5252, 0.8805], ["O", 0.4017, 0.825, 0.7993], ["O", 0.2877, 0.7241, 0.7246], ["O", 0.0196, 0.298, 0.7991], ["Ge", 0.736, 0.0179, 0.531], ["Al", 0.8443, 0.8639, 0.6968], ["O", 0.6714, 0.583, 0.639], ["O", 0.4868, 0.4137, 0.6545], ["O", 0.8412, 0.7962, 0.7678], ["O", 0.637, 0.0082, 0.7851], ["O", 0.879, 0.0749, 0.5165], ["O", 0.8803, 0.8752, 0.445], ["Al", 0.4374, 0.6162, 0.539], ["Al", 0.393, 0.8096, 0.9312], ["O", 0.2395, 0.1944, 0.8182], ["O", 0.1171, 0.62, 0.4511], ["Al", 0.1249, 0.9366, 0.5747], ["O", 0.472, 0.3181, 0.8402], ["O", 0.4604, 0.8506, 0.8848], ["O", 0.2287, 0.0646, 0.9555], ["O", 0.4636, 0.7473, 0.5069], ["Al", 0.624, 0.7511, 0.5049], ["Al", 0.3604, 0.7744, 0.679], ["O", 0.8237, 0.9464, 0.9717], ["O", 0.4368, 0.0642, 0.8412], ["O", 0.2335, 0.7821, 0.4798], ["Al", 0.7439, 0.6537, 0.9197], ["O", 0.8403, 0.2613, 0.7258], ["Al", 0.1038, 0.7697, 0.9155], ["Al", 0.1659, 0.6208, 0.7344], ["Al", 0.3243, 0.3495, 0.5038], ["Ge", 0.5316, 0.5433, 0.8688], ["O", 0.8811, 0.3932, 0.9856], ["O", 0.0386, 0.5831, 0.5291], ["O", 0.8026, 0.3772, 0.8323], ["O", 0.9471, 0.4329, 0.5744], ["O", 0.7365, 0.3384, 0.6302], ["O", 0.2812, 0.655, 0.5506], ["O", 0.0203, 0.6797, 0.7438], ["Al", 0.6135, 0.6435, 0.5954], ["O", 0.35, 0.9939, 0.5093], ["O", 0.7895, 0.7073, 0.6994], ["O", 0.672, 0.4894, 0.7075], ["Al", 0.3125, 0.9974, 0.6419], ["Al", 0.1564, 0.6873, 0.5182], ["Ge", 0.0887, 0.184, 0.8242], ["O", 0.1029, 0.7875, 0.5578], ["O", 0.2806, 0.4194, 0.9646], ["Al", 0.126, 0.985, 0.7144], ["Al", 0.6292, 0.3293, 0.8272], ["O", 0.2283, 0.217, 0.4766], ["O", 0.4671, 0.0038, 0.583], ["O", 0.2267, 0.9091, 0.851], ["Al", 0.5946, 0.0585, 0.8311], ["O", 0.0213, 0.0466, 0.8166], ["O", 0.1273, 0.6011, 0.9852], ["Al", 0.9708, 0.2227, 0.6928], ["O", 0.5148, 0.239, 0.6051], ["Al", 0.8897, 0.3297, 0.6127], ["O", 0.0003, 0.5331, 0.826], ["Al", 0.8845, 0.9115, 0.9228], ["Al", 0.7395, 0.384, 0.7409], ["Al", 0.4001, 0.5501, 0.6419], ["O", 0.6398, 0.8051, 0.8228], ["O", 0.4936, 0.5916, 0.8208], ["O", 0.0069, 0.0101, 0.5977], ["O", 0.1375, 0.0659, 0.5423], ["O", 0.6367, 0.4306, 0.8751], ["Al", 0.7983, 0.8157, 0.6015], ["O", 0.6739, 0.8974, 0.5063], ["Al", 0.3683, 0.2111, 0.8451], ["Al", 0.0038, 0.8329, 0.7645], ["O", 0.9683, 0.3777, 0.8934], ["Al", 0.1316, 0.4668, 0.6501], ["O", 0.1573, 0.9011, 0.7619], ["O", 0.3886, 0.9043, 0.981], ["O", 0.1989, 0.4117, 0.526], ["Al", 0.2642, 0.1144, 0.5158], ["O", 0.0799, 0.1737, 0.8817], ["O", 0.0436, 0.2276, 0.9543], ["O", 0.094, 0.5942, 0.6145], ["Al", 0.3852, 0.295, 0.6356], ["O", 0.2972, 0.6799, 0.6406], ["O", 0.3213, 0.1526, 0.6403], ["O", 0.8514, 0.887, 0.6445], ["O", 0.6354, 0.8032, 0.6073], ["O", 0.6191, 0.6399, 0.5424], ["Al", 0.3741, 0.861, 0.4878], ["O", 0.6316, 0.2084, 0.689], ["O", 0.247, 0.9294, 0.685], ["O", 0.7258, 0.5743, 0.9656], ["Al", 0.6314, 0.8301, 0.8763], ["Al", 0.4965, 0.1463, 0.5611], ["O", 0.0255, 0.7999, 0.818], ["O", 0.2792, 0.4214, 0.6333], ["Al", 0.7331, 0.125, 0.8908], ["O", 0.3029, 0.2552, 0.9017], ["O", 0.604, 0.7393, 0.7481], ["Al", 0.1759, 0.179, 0.9244], ["O", 0.0857, 0.1337, 0.7096], ["Al", 0.6398, 0.2051, 0.6366], ["O", 0.7865, 0.2644, 0.912], ["O", 0.8427, 0.5583, 0.895], ["Al", 0.9275, 0.193, 0.4826], ["Al", 0.0757, 0.928, 0.8451], ["O", 0.3627, 0.3579, 0.4475], ["Al", 0.7951, 0.4034, 0.8848], ["O", 0.687, 0.6948, 0.4604]]}, "definitions": "The barrier for holes is the channel's valence edge less the insulator's, and that for electrons is the insulator's conduction edge less the channel's. By our own rule, the glass's valence edge passes over one filled level for every 20 anions, which in oxides usually puts it 0.2 to 0.7 eV under the highest, and with nitrogen can put it further. Its conduction edge passes over up to as many empty levels that are spread over fewer than ten atoms.", "run_times": ["r²SCAN and HSE06 on the channel's crystal in our DFT code (8 atoms): 227 s on 16 vCPUs (AMD EPYC).", "melt, quench and vibrations of the glass with PET-MAD, 6 runs (125 atoms): 2,701 to 3,593 s each on 4 vCPUs (AMD EPYC).", "r²SCAN relaxation of the glass in our DFT code, 6 runs (125 atoms): 142 to 636 s each on 16 vCPUs (AMD EPYC, Intel Xeon).", "levels of the glass in our DFT code, once with HSE06 and twice with dielectric-dependent PBE0, 6 runs (125 atoms): 190 to 408 s each on 16 vCPUs (AMD EPYC, Intel Xeon).", "melt and quench of the insulator on the channel with PET-MAD, 10 runs (252 atoms): 618 to 1,650 s each on 16 vCPUs (AMD EPYC, Intel Xeon).", "r²SCAN relaxation of the stack in our DFT code, 10 runs (252 atoms): 193 to 648 s each on 16 vCPUs (AMD EPYC, Intel Xeon)."]}